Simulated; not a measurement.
{"material": "amorphous Mg₀.₆P₀.₄O₁.₆ on Si", "family": "amorphous insulators on silicon, germanium and other cubic channels", "design": {"channel": "Si", "host": "Mg", "guest": "P", "share": 0.4, "nitrogen": 0}, "what": "one cell of amorphous Mg₀.₆P₀.₄O₁.₆", "formula": "Mg27O72P18", "method": "Quenched from the melt with the learned potential PET-MAD, which also gave the vibrations, and relaxed with its cell in r²SCAN (our DFT code). The gap with vibrations is from one snapshot, so its difference from the gap at rest is noisy. A gap is at Γ. It passes over one filled level for every 20 anions, and up to as many empty ones that are spread over fewer than ten atoms. The optical permittivity is from r²SCAN in VASP.", "check_against_measurements": {"summary": "This method failed its check, against internal photoemission from one group on 12 channels and photoemission from seven groups on silicon. Between channels, a change in the insulator's conduction edge over the channel's valence edge was 0.68 eV off (root mean square), where 0.5 was allowed and predicting no change gives 0.70. A change of insulator was 0.69 eV off for electrons, against 0.64, and 0.87 for holes, against 0.92. Without silica, both were about twice as far off as predicting no change. Against internal photoemission, the conduction edges of insulators other than silica lay 0.5 eV too low on silicon, on average, and 0.5 eV too high on germanium. Barriers for holes were 0.7 eV too high on average, and Al₂O₃'s and HfO₂'s on silicon 0.9 to 2.3 eV too high. Nine of the alloy channels weren't compared, SiGe among them. The channel's gap, which the barrier for electrons subtracts, is unchecked, as are the density, the permittivity and the bonds.", "properties": {}}, "caveats": ["By our own rule, a cell is partly crystallised if its cations' strongest Bragg peak is over half a perfect crystal's. Glassy ones have 0.15 to 0.4 of it, and some lie between.", "The hybrid's gaps of these glasses can miss those of real films by about 2 eV either way. Silica's is 9.9 eV against a measured 8.9 (Afanas'ev and Stesmans, 2000)."], "quench_ps": 13.8, "partly_crystallised": false, "density_g_cm3": 2.408, "optical_permittivity_zz": 2.212, "gap_ev": {"r2scan": 5.239, "hse06": 6.346, "dielectric_dependent_pbe0": 9.164, "dielectric_dependent_pbe0_with_vibrations": 8.761}, "cations": {"Mg": {"anions_around": 4.63, "median_bond_angstrom": 2.012}, "P": {"anions_around": 4.0, "median_bond_angstrom": 1.542}}, "largest_force_left_ev_angstrom": 0.05, "structure_from_learned_potential": {"lattice_angstrom": [[11.827, 0.0, 0.0], [0.0, 11.827, 0.0], [0.0, 0.0, 11.827]], "sites_fractional": [["O", 0.5149, 0.6697, 0.0844], ["Mg", 0.3267, 0.9665, 0.6852], ["O", 0.1703, 0.565, 0.2863], ["O", 0.9493, 0.8663, 0.3379], ["Mg", 0.9306, 0.036, 0.3763], ["O", 0.0816, 0.5652, 0.0866], ["P", 0.1543, 0.4438, 0.7685], ["P", 0.9693, 0.0561, 0.8633], ["P", 0.8153, 0.3966, 0.0401], ["O", 0.1731, 0.3186, 0.0104], ["O", 0.358, 0.6292, 0.5141], ["Mg", 0.6624, 0.7843, 0.5949], ["O", 0.8726, 0.2929, 0.5699], ["P", 0.0656, 0.5886, 0.2145], ["O", 0.1174, 0.5194, 0.8683], ["O", 0.0952, 0.918, 0.1857], ["Mg", 0.3418, 0.615, 0.335], ["Mg", 0.1634, 0.3924, 0.3606], ["O", 0.3146, 0.9462, 0.0401], ["P", 0.4151, 0.3615, 0.4349], ["O", 0.8661, 0.0379, 0.2113], ["O", 0.0424, 0.1817, 0.0935], ["O", 0.0377, 0.7213, 0.2103], ["O", 0.0925, 0.0995, 0.8618], ["O", 0.7151, 0.596, 0.7337], ["P", 0.7733, 0.6931, 0.8135], ["O", 0.6976, 0.3811, 0.7338], ["O", 0.6726, 0.6643, 0.4781], ["P", 0.6341, 0.4881, 0.7624], ["O", 0.1185, 0.482, 0.6523], ["O", 0.6881, 0.9535, 0.5972], ["P", 0.8912, 0.3121, 0.4435], ["O", 0.5515, 0.0069, 0.4452], ["O", 0.341, 0.9838, 0.2978], ["O", 0.6049, 0.9877, 0.2123], ["O", 0.2496, 0.1747, 0.1475], ["O", 0.0852, 0.3271, 0.7808], ["Mg", 0.0252, 0.2731, 0.9332], ["P", 0.3899, 0.7539, 0.5359], ["O", 0.6605, 0.1927, 0.2398], ["O", 0.3047, 0.8961, 0.8335], ["P", 0.6647, 0.0339, 0.496], ["Mg", 0.7464, 0.1764, 0.9326], ["Mg", 0.5727, 0.0231, 0.8945], ["O", 0.7166, 0.6125, 0.2737], ["Mg", 0.2661, 0.8861, 0.1907], ["Mg", 0.7522, 0.9259, 0.2691], ["P", 0.3884, 0.6703, 0.0824], ["O", 0.766, 0.7952, 0.731], ["O", 0.3382, 0.5545, 0.0647], ["O", 0.5935, 0.5009, 0.8818], ["O", 0.3066, 0.1507, 0.7494], ["Mg", 0.2077, 0.4828, 0.0083], ["O", 0.4498, 0.2502, 0.3747], ["O", 0.4771, 0.0363, 0.7308], ["Mg", 0.4955, 0.9115, 0.3242], ["Mg", 0.6648, 0.2232, 0.6904], ["O", 0.639, 0.8038, 0.3202], ["O", 0.7277, 0.3266, 0.9812], ["O", 0.0848, 0.0459, 0.4337], ["O", 0.5351, 0.4148, 0.4521], ["Mg", 0.2638, 0.9193, 0.4353], ["Mg", 0.9762, 0.5642, 0.9467], ["O", 0.9475, 0.9729, 0.9586], ["Mg", 0.0262, 0.3498, 0.6074], ["Mg", 0.6255, 0.275, 0.3953], ["O", 0.9631, 0.5334, 0.2616], ["O", 0.2166, 0.2105, 0.3991], ["O", 0.7773, 0.5186, 0.0656], ["O", 0.3998, 0.8077, 0.417], ["P", 0.1667, 0.13, 0.488], ["O", 0.4468, 0.1421, 0.9084], ["P", 0.6367, 0.676, 0.3501], ["O", 0.0051, 0.3791, 0.4389], ["Mg", 0.99, 0.0209, 0.1085], ["Mg", 0.6383, 0.597, 0.0095], ["O", 0.1631, 0.8156, 0.3515], ["O", 0.2579, 0.0525, 0.544], ["O", 0.6469, 0.1008, 0.0422], ["O", 0.6929, 0.0935, 0.8031], ["O", 0.7864, 0.3705, 0.3873], ["Mg", 0.3446, 0.1481, 0.293], ["O", 0.934, 0.0109, 0.7486], ["Mg", 0.358, 0.1087, 0.0425], ["Mg", 0.8299, 0.1969, 0.2259], ["O", 0.9051, 0.2023, 0.3744], ["Mg", 0.5296, 0.5707, 0.5216], ["O", 0.8917, 0.6545, 0.8407], ["Mg", 0.8115, 0.4843, 0.2576], ["O", 0.3576, 0.3462, 0.5484], ["O", 0.9262, 0.4055, 0.97], ["O", 0.3382, 0.7281, 0.189], ["O", 0.5017, 0.752, 0.6015], ["Mg", 0.1538, 0.1803, 0.7377], ["O", 0.4962, 0.2506, 0.7323], ["O", 0.3362, 0.4351, 0.3602], ["P", 0.0582, 0.8337, 0.28], ["O", 0.111, 0.202, 0.5826], ["O", 0.4713, 0.1416, 0.1576], ["O", 0.8424, 0.3454, 0.1576], ["O", 0.3009, 0.8299, 0.5925], ["P", 0.5957, 0.1072, 0.1629], ["O", 0.9032, 0.1685, 0.8919], ["O", 0.5338, 0.5034, 0.6785], ["Mg", 0.4094, 0.3912, 0.6942], ["O", 0.1275, 0.3368, 0.2146], ["O", 0.6656, 0.1618, 0.5308], ["Mg", 0.7792, 0.9673, 0.7334], ["O", 0.517, 0.6256, 0.3476], ["O", 0.2793, 0.4197, 0.7874], ["O", 0.7019, 0.7151, 0.9158], ["P", 0.3662, 0.8742, 0.9418], ["O", 0.3422, 0.7456, 0.9775], ["P", 0.4312, 0.1479, 0.7782], ["P", 0.1482, 0.253, 0.1227], ["O", 0.4926, 0.8917, 0.9405], ["O", 0.7646, 0.0112, 0.4148]]}, "structure_after_r2scan": {"lattice_angstrom": [[11.705, -0.049, 0.079], [-0.049, 11.605, -0.008], [0.079, -0.008, 12.009]], "sites_fractional": [["O", 0.5172, 0.6729, 0.0765], ["Mg", 0.3244, 0.9648, 0.6862], ["O", 0.1776, 0.5698, 0.2857], ["O", 0.9379, 0.8648, 0.3368], ["Mg", 0.9214, 0.0385, 0.3712], ["O", 0.077, 0.5651, 0.0943], ["P", 0.1453, 0.4464, 0.774], ["P", 0.978, 0.0441, 0.8797], ["P", 0.8188, 0.4064, 0.041], ["O", 0.1756, 0.314, 0.0152], ["O", 0.3626, 0.618, 0.5218], ["Mg", 0.6777, 0.7813, 0.5828], ["O", 0.8695, 0.2781, 0.568], ["P", 0.07, 0.594, 0.2199], ["O", 0.1158, 0.5214, 0.8763], ["O", 0.1007, 0.9296, 0.2077], ["Mg", 0.3448, 0.6162, 0.3367], ["Mg", 0.1632, 0.3901, 0.3651], ["O", 0.3117, 0.9513, 0.0362], ["P", 0.4139, 0.3568, 0.4353], ["O", 0.8638, 0.0379, 0.2069], ["O", 0.0352, 0.1856, 0.1071], ["O", 0.048, 0.7297, 0.2109], ["O", 0.0951, 0.108, 0.8706], ["O", 0.7182, 0.5987, 0.725], ["P", 0.7813, 0.697, 0.802], ["O", 0.7035, 0.3802, 0.735], ["O", 0.6855, 0.6591, 0.4638], ["P", 0.6371, 0.4892, 0.7585], ["O", 0.1062, 0.4891, 0.6622], ["O", 0.6956, 0.9553, 0.5923], ["P", 0.8881, 0.3097, 0.4454], ["O", 0.5445, 0.9928, 0.4514], ["O", 0.3408, 0.9791, 0.3011], ["O", 0.5994, 0.9891, 0.2089], ["O", 0.2446, 0.1695, 0.1522], ["O", 0.0733, 0.3282, 0.7863], ["Mg", 0.0266, 0.2633, 0.9395], ["P", 0.3958, 0.7456, 0.5349], ["O", 0.6616, 0.1964, 0.2304], ["O", 0.2995, 0.8941, 0.8338], ["P", 0.6594, 0.031, 0.4924], ["Mg", 0.7423, 0.1851, 0.9279], ["Mg", 0.5732, 0.0232, 0.8888], ["O", 0.7154, 0.6088, 0.2584], ["Mg", 0.2682, 0.8922, 0.186], ["Mg", 0.7486, 0.9255, 0.2612], ["P", 0.3894, 0.6721, 0.0814], ["O", 0.7803, 0.797, 0.7166], ["O", 0.3373, 0.5536, 0.0694], ["O", 0.5953, 0.5066, 0.8758], ["O", 0.3052, 0.143, 0.7442], ["Mg", 0.2025, 0.4838, 0.0148], ["O", 0.4478, 0.2444, 0.3736], ["O", 0.4802, 0.0341, 0.7306], ["Mg", 0.4938, 0.9053, 0.3219], ["Mg", 0.6637, 0.2243, 0.6818], ["O", 0.6377, 0.801, 0.3124], ["O", 0.7266, 0.3335, 0.9901], ["O", 0.064, 0.0522, 0.4482], ["O", 0.5357, 0.4095, 0.4528], ["Mg", 0.2671, 0.9118, 0.4386], ["Mg", 0.9672, 0.5678, 0.9531], ["O", 0.9805, 0.9514, 0.968], ["Mg", 0.0182, 0.3519, 0.6127], ["Mg", 0.6249, 0.2719, 0.3887], ["O", 0.9681, 0.5441, 0.2777], ["O", 0.2092, 0.2068, 0.4001], ["O", 0.7952, 0.5369, 0.0395], ["O", 0.3944, 0.7926, 0.4132], ["P", 0.1581, 0.1293, 0.4927], ["O", 0.4444, 0.1458, 0.9028], ["P", 0.64, 0.6712, 0.3413], ["O", 0.0025, 0.3797, 0.4451], ["Mg", 0.9947, 0.0168, 0.1145], ["Mg", 0.6444, 0.6077, 0.9977], ["O", 0.1485, 0.8139, 0.3746], ["O", 0.2487, 0.0463, 0.542], ["O", 0.6434, 0.1006, 0.0367], ["O", 0.6959, 0.0994, 0.7976], ["O", 0.7826, 0.3752, 0.3994], ["Mg", 0.3398, 0.1456, 0.2928], ["O", 0.94, 0.0039, 0.766], ["Mg", 0.3553, 0.1184, 0.0384], ["Mg", 0.8357, 0.2025, 0.2117], ["O", 0.8996, 0.2078, 0.3641], ["Mg", 0.5387, 0.567, 0.5188], ["O", 0.8972, 0.6525, 0.8315], ["Mg", 0.8186, 0.4874, 0.2784], ["O", 0.3543, 0.3401, 0.5468], ["O", 0.9333, 0.3971, 0.9761], ["O", 0.3439, 0.7345, 0.1874], ["O", 0.5146, 0.7465, 0.5873], ["Mg", 0.1531, 0.1858, 0.7415], ["O", 0.4936, 0.2531, 0.7272], ["O", 0.3365, 0.4326, 0.3624], ["P", 0.0558, 0.8372, 0.2924], ["O", 0.1136, 0.2079, 0.5888], ["O", 0.4679, 0.1462, 0.1532], ["O", 0.8353, 0.3662, 0.1629], ["O", 0.3121, 0.8263, 0.5945], ["P", 0.5931, 0.1097, 0.1568], ["O", 0.9006, 0.1458, 0.9237], ["O", 0.5379, 0.5, 0.6746], ["Mg", 0.4036, 0.3945, 0.6884], ["O", 0.1322, 0.3436, 0.2167], ["O", 0.6569, 0.1614, 0.5242], ["Mg", 0.7858, 0.9726, 0.727], ["O", 0.52, 0.6178, 0.347], ["O", 0.2712, 0.4153, 0.7824], ["O", 0.7071, 0.7273, 0.9007], ["P", 0.362, 0.8748, 0.9398], ["O", 0.3368, 0.7449, 0.9789], ["P", 0.4305, 0.1475, 0.7746], ["P", 0.1468, 0.2539, 0.1289], ["O", 0.4899, 0.8912, 0.9359], ["O", 0.755, 0.0125, 0.4051]]}, "run_times": ["r²SCAN and HSE06 on the channel's crystal in our DFT code (8 atoms): 26 s on 16 vCPUs (Intel Xeon).", "melt, quench and vibrations of the glass with PET-MAD, 6 runs (117 atoms): 2,552 to 2,746 s each on 4 vCPUs (AMD EPYC).", "r²SCAN relaxation of the glass in our DFT code, 6 runs (117 atoms): 123 to 1,277 s each on 16 vCPUs (AMD EPYC, Intel Xeon).", "levels of the glass in our DFT code, once with HSE06 and twice with dielectric-dependent PBE0, 6 runs (117 atoms): 252 to 378 s each on 16 vCPUs (AMD EPYC, Intel Xeon).", "melt and quench of the insulator on the channel with PET-MAD, 10 runs (234 atoms): 1,162 to 1,395 s each on 16 vCPUs (AMD EPYC, Intel Xeon).", "r²SCAN relaxation of the stack in our DFT code, 10 runs (234 atoms): 150 to 381 s each on 16 vCPUs (Intel Xeon)."]}